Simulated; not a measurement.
{"material": "Cu on In₂AsP(001)", "family": "semiconductors under one contact", "design": {"semiconductor": "In2AsP", "face": "(001)", "contact": "Cu"}, "name": "Cu on In₂AsP(001)", "semiconductor": "In2AsP", "semiconductor_face": "(001)", "contact": "Cu", "contact_structure": "fcc", "contact_space_group": "Fm-3m", "spin": "none, so any magnetic order is left out", "terminating_element": null, "segregated_element": null, "method": "Periodic cells of alternating semiconductor and contact, each with two interfaces and its own orientation of the contact, which takes the strain. The learned potential PET-MAD chose each cell's endings and arrangement. Our DFT code then relaxed all but the semiconductor's middle in r²SCAN (PAW, 480 eV). A barrier joins r²SCAN's Fermi level to the bulk's HSE06 band edges through the electrostatic potential in that middle, with spin–orbit coupling in the valence edge. It and the interface energy are means of the cell's two interfaces. The interface energy is against the bulk semiconductor and the strained contact, whose strain energy is the learned potential's, at the chemical potentials given, which are in the middle of any range that is left free, and against the pure element for any added atoms. That with no reservoir has each cell at the potentials that favour it least, of those that the two crystals allow with the difference between the two mixed elements held as given. A relaxation has settled once its forces are under 0.12 eV/Å and the next step promises under 0.03 eV, or once they are under 0.35 eV/Å and two steps have gained under 0.03 eV.", "check_against_measurements": {"summary": "The calculated electron barriers were compared with 84 published values, for cleanly laid metals and a few silicides on 16 semiconductors, and their difference between two semiconductors under one contact was 0.42 eV off (root mean square), or 0.38 eV without two partly finished cases. Diamond, SiC, GaN and ZnO were then set aside, as their barriers had been 0.6 to 1.2 eV off in separate checks of changing the contact, and on the other eleven it was 0.30 eV off, against 0.58 eV for predicting none, with barriers that were 0.16 eV too low on average, and nearly 0.4 eV on ZnS, ZnTe and CdTe. The difference between two contacts on one III–V crystal was worse than predicting none, and so was that between two nitrides or other such compounds on Si or Ge. On Ge, counting a later comparison, six of the seven contacts that were calculated under 0.35 eV measure 0.49 to 0.60. The ordered alloys, InAs, GaSb, AlSb, AlP, BP, BAs, BeTe, CdSe, the polar faces of CdS, compound contacts on any of these but Si and Ge, hole barriers, interface energies and the effect of changing the face are unchecked.", "properties": {"electron barrier": {"bar": "missed, with an error in a change of 0.42 eV, against a bar of 0.40 and 1.50 for predicting no change, once two partly finished cases are counted", "least_change_taken_as_resolved": "0.45 eV"}}, "failed": {"a barrier's change between two contacts on one III–V crystal": "an error in a change of 0.22 eV, against a bar of 0.40 and 0.17 for predicting no change", "a barrier's change between two nitrides or other such compounds on Si or Ge": "an error in a change of 0.36 eV, against a bar of 0.40 and 0.26 for predicting no change"}}, "notes": ["arsenic's chemical potential is against its layers as r²SCAN relaxed them, which lie much further apart than in grey arsenic", "every interface is clean and at 0 K; the search lets the outer 3 to 4 Å of each crystal mix, which for a reactive metal can take up most or all of the contact, as that may be only 11 Å thick", "the search is short and can miss the lowest arrangement, and the barriers have no image lowering or band bending", "the k-mesh is shifted to leave out the zone's centre, so states at a band's very edge aren't sampled; a negative barrier means that the Fermi level lies in the band, and its size is rough", "VASP supplied the band edges' small steps from the k-mesh to the true extrema, and the spin–orbit shift", "the two mixed elements' chemical potentials differ as the energies of formation of InAs and InP do, or as nearly as the contact allows", "In₂AsP is an ordered crystal, which stands for the alloy with equal parts"], "caution": "Some of these results are doubtful; see the notes after them.", "electron_barrier_eV": -0.0, "hole_barrier_eV": 0.75, "hse06_band_gap_eV": 0.75, "interface_energy_J_per_m2": 0.92, "interface_energy_with_no_reservoir_J_per_m2": 1.04, "values_are": "means over the cells", "cells_without_a_result": 0, "barrier_standard_error_eV": 0.07, "barrier_standard_error_is": "from the 0.14 eV by which such a contact's cells usually scatter", "chemical_potentials_against_the_elements_eV": {"In": -0.37, "As": -0.39, "P": -0.37, "Cu": 0.0}, "cells": [{"contact_face": "(311)", "contact_strains_percent": [1.3, 0.8], "area_angstrom2": 108.3, "formula": "As30Cu121In54P31", "electron_barrier_eV": -0.04, "hole_barrier_eV": 0.79, "interface_energy_J_per_m2": 0.91, "k_mesh": [4, 2, 1], "largest_force_eV_per_angstrom": 0.029, "relaxation_settled": true, "thickest_mixed_layer_angstrom": 0.6, "contact_atoms": 121, "contact_atoms_over_3.6_angstrom_from_the_semiconductors": 70, "structure_from_the_learned_potential": {"lattice_angstrom": [[8.495, 0.0, 0.0], [0.0, 12.744, 0.0], [-2.298, 2.557, 41.065]], "species": ["Cu", "Cu", "Cu", "Cu", "Cu", "Cu", "Cu", "Cu", "Cu", "Cu", "Cu", "Cu", "Cu", "Cu", "Cu", "Cu", "Cu", "Cu", "Cu", "Cu", "Cu", "Cu", "Cu", "Cu", "Cu", "Cu", "Cu", "Cu", "Cu", "Cu", "P", "Cu", "Cu", "Cu", "Cu", "Cu", "Cu", "Cu", "Cu", "Cu", "P", "P", "P", "P", "P", "P", "In", "In", "In", "In", "In", "In", "As", "As", "As", "As", "As", "As", "In", "In", "In", "In", "In", "In", "P", "P", "P", "P", "P", "P", "In", "In", "In", "In", "In", "In", "As", "As", "As", "As", "As", "As", "In", "In", "In", "In", "In", "In", "P", "P", "P", "P", "P", "P", "In", "In", "In", "In", "In", "In", "As", "As", "As", "As", "As", "As", "In", "In", "In", "In", "In", "In", "P", "P", "P", "P", "P", "P", "In", "In", "In", "In", "In", "In", "As", "As", "As", "As", "As", "As", "In", "In", "In", "In", "In", "In", "P", "P", "P", "P", "P", "P", "In", "In", "In", "In", "In", "In", "As", "As", "Cu", "As", "As", "As", "Cu", "As", "Cu", "Cu", "Cu", "Cu", "Cu", "Cu", "Cu", "Cu", "Cu", "Cu", "Cu", "Cu", "Cu", "Cu", "Cu", "Cu", "Cu", "Cu", "Cu", "Cu", "Cu", "Cu", "Cu", "Cu", "Cu", "Cu", "Cu", "Cu", "Cu", "Cu", "Cu", "Cu", "Cu", "Cu", "Cu", "Cu", "Cu", "Cu", "Cu", "Cu", "Cu", "Cu", "Cu", "Cu", "Cu", "Cu", "Cu", "Cu", "Cu", "Cu", "Cu", "Cu", "Cu", "Cu", "Cu", "Cu", "Cu", "Cu", "Cu", "Cu", "Cu", "Cu", "Cu", "Cu", "Cu", "Cu", "Cu", "Cu", "Cu", "Cu", "Cu", "Cu", "Cu", "Cu", "Cu", "Cu", "Cu", "Cu", "Cu", "Cu"], "cartesian_positions_angstrom": [[4.817, 9.779, -17.843], [4.815, 7.216, -17.846], [0.561, 11.071, -17.828], [0.557, 5.921, -17.828], [0.53, 8.498, -17.818], [4.821, 2.125, -17.798], [0.551, 0.838, -17.781], [4.796, 4.654, -17.796], [0.548, 3.409, -17.782], [4.8, 12.341, -17.792], [2.49, 9.8, -16.834], [2.488, 7.197, -16.834], [6.734, 5.942, -16.771], [6.737, 11.052, -16.77], [2.499, 2.124, -16.75], [6.726, 0.82, -16.686], [6.723, 3.43, -16.688], [6.678, 8.497, -16.701], [2.466, 12.349, -16.688], [2.464, 4.642, -16.69], [0.146, 2.124, -15.722], [4.383, 5.921, -15.739], [4.386, 11.073, -15.736], [0.143, 9.754, -15.688], [0.142, 7.24, -15.69], [4.375, 8.498, -15.665], [4.456, 0.847, -15.608], [4.452, 3.406, -15.609], [0.202, 12.289, -15.583], [0.199, 4.704, -15.585], [2.029, 8.498, -14.986], [6.36, 12.212, -14.537], [6.271, 7.214, -14.54], [6.358, 4.784, -14.538], [6.276, 9.782, -14.538], [2.097, 3.347, -14.525], [2.103, 0.903, -14.524], [6.402, 2.128, -14.457], [2.114, 10.91, -14.475], [2.111, 6.084, -14.479], [4.098, 2.127, -13.64], [8.262, 10.829, -13.64], [8.258, 6.166, -13.644], [0.089, 2.128, -13.494], [4.284, 6.264, -13.514], [4.289, 10.738, -13.511], [8.408, 8.498, -12.225], [4.252, 8.5, -12.137], [4.297, 4.198, -12.007], [4.296, 0.06, -12.007], [0.032, 0.051, -11.977], [0.032, 4.206, -11.978], [2.074, 8.499, -10.634], [6.359, 8.5, -10.546], [2.166, 4.259, -10.473], [2.166, -0.004, -10.473], [6.4, 0.03, -10.45], [6.4, 4.226, -10.45], [6.371, 10.602, -8.953], [6.374, 2.128, -8.903], [6.371, 6.399, -8.953], [2.122, 10.574, -8.971], [2.123, 2.128, -8.933], [2.121, 6.425, -8.971], [8.495, 10.62, -7.501], [8.495, 2.124, -7.501], [8.495, 6.372, -7.501], [4.247, 10.62, -7.501], [4.247, 2.124, -7.501], [4.247, 6.372, -7.501], [0.0, 0.0, -6.048], [0.0, 4.248, -6.048], [0.0, 8.496, -6.048], [4.247, 0.0, -6.048], [4.247, 4.248, -6.048], [4.247, 8.496, -6.048], [6.371, 12.744, -4.501], [6.371, 4.248, -4.501], [6.371, 8.496, -4.501], [2.124, 12.744, -4.501], [2.124, 4.248, -4.501], [2.124, 8.496, -4.501], [6.371, 10.62, -2.952], [6.371, 2.124, -2.952], [6.371, 6.372, -2.952], [2.124, 10.62, -2.952], [2.124, 2.124, -2.952], [2.124, 6.372, -2.952], [8.495, 10.62, -1.5], [8.495, 2.124, -1.5], [8.495, 6.372, -1.5], [4.247, 10.62, -1.5], [4.247, 2.124, -1.5], [4.247, 6.372, -1.5], [0.0, 0.0, -0.047], [0.0, 4.248, -0.047], [0.0, 8.496, -0.047], [4.247, 0.0, -0.047], [4.247, 4.248, -0.047], [4.247, 8.496, -0.047], [6.371, 12.744, 1.5], [6.371, 4.248, 1.5], [6.371, 8.496, 1.5], [2.124, 12.744, 1.5], [2.124, 4.248, 1.5], [2.124, 8.496, 1.5], [6.371, 10.62, 3.048], [6.371, 2.124, 3.048], [6.371, 6.372, 3.048], [2.124, 10.62, 3.048], [2.124, 2.124, 3.048], [2.124, 6.372, 3.048], [8.495, 10.62, 4.501], [8.495, 2.124, 4.501], [8.495, 6.372, 4.501], [4.247, 10.62, 4.501], [4.247, 2.124, 4.501], [4.247, 6.372, 4.501], [0.0, 0.0, 5.954], [0.0, 4.248, 5.954], [0.0, 8.496, 5.954], [4.247, 0.0, 5.954], [4.247, 4.248, 5.954], [4.247, 8.496, 5.954], [6.371, 12.744, 7.501], [6.371, 4.248, 7.501], [6.371, 8.496, 7.501], [2.124, 12.744, 7.501], [2.124, 4.248, 7.501], [2.124, 8.496, 7.501], [6.394, 10.619, 9.038], [6.323, 2.127, 9.016], [6.407, 6.368, 9.056], [2.082, 10.625, 9.043], [2.074, 2.125, 9.025], [2.165, 6.374, 9.074], [4.242, 10.527, 10.444], [8.429, 2.082, 10.455], [4.202, 2.092, 10.461], [8.521, 6.332, 10.539], [4.316, 6.352, 10.553], [8.478, 10.617, 10.559], [4.211, 12.634, 11.864], [0.188, 4.155, 11.965], [4.276, 4.178, 11.998], [0.17, 8.455, 12.018], [8.338, 12.759, 12.034], [4.287, 8.488, 12.063], [6.045, 1.072, 13.482], [2.035, 1.179, 13.555], [2.196, 3.56, 13.638], [6.5, 9.615, 13.645], [2.216, 10.838, 13.652], [6.516, 4.759, 13.703], [2.205, 8.414, 13.703], [2.253, 5.979, 13.73], [4.122, 12.347, 14.562], [8.264, 0.8, 14.635], [4.187, 9.734, 14.655], [8.396, 11.021, 14.661], [8.369, 3.41, 14.675], [8.376, 8.468, 14.712], [4.188, 4.692, 14.706], [4.109, 2.177, 14.7], [8.427, 5.976, 14.746], [4.166, 7.238, 14.748], [1.811, 12.361, 15.678], [6.091, 11.072, 15.7], [6.077, 3.374, 15.746], [6.114, 5.991, 15.778], [6.083, 8.489, 15.782], [1.768, 2.161, 15.792], [6.038, 0.816, 15.827], [1.836, 9.766, 15.839], [1.84, 4.691, 15.867], [1.794, 7.238, 15.889], [3.781, 11.085, 16.796], [7.986, 2.115, 16.838], [8.005, 12.314, 16.837], [3.736, 0.857, 16.847], [3.756, 3.396, 16.857], [8.007, 9.785, 16.87], [3.768, 8.513, 16.869], [3.788, 5.962, 16.878], [8.006, 4.662, 16.883], [7.998, 7.235, 16.895], [5.672, 2.133, 17.909], [1.425, 0.851, 17.902], [5.683, 7.237, 17.912], [1.442, 11.084, 17.905], [5.678, 9.797, 17.909], [5.681, 12.312, 17.915], [5.672, 4.673, 17.92], [1.418, 3.393, 17.932], [1.423, 8.522, 17.952], [1.419, 5.949, 17.98], [7.58, 8.514, 19.003], [3.336, 7.232, 18.99], [7.6, 11.057, 18.994], [3.353, 9.798, 18.962], [7.59, 0.854, 18.98], [3.353, 12.332, 18.972], [7.576, 3.4, 18.992], [3.339, 2.13, 18.986], [7.574, 5.944, 19.002], [3.336, 4.676, 18.984], [1.02, 9.784, 20.047], [5.255, 8.508, 20.047], [1.02, 12.344, 20.042], [5.27, 11.056, 20.06], [1.005, 2.134, 20.05], [5.263, 0.859, 20.05], [0.994, 4.669, 20.073], [5.247, 3.411, 20.059], [0.996, 7.229, 20.068], [5.244, 5.951, 20.058], [2.943, 11.059, 21.1], [7.179, 9.778, 21.13], [2.932, 0.87, 21.11], [7.182, 12.334, 21.123], [2.921, 3.41, 21.122], [7.171, 2.144, 21.113], [2.916, 5.951, 21.122], [7.154, 4.677, 21.143], [2.928, 8.499, 21.103], [7.163, 7.216, 21.117], [4.843, 12.331, 22.191], [0.608, 11.058, 22.135], [4.836, 2.145, 22.179], [0.597, 0.888, 22.183], [4.829, 4.682, 22.232], [0.589, 3.41, 22.197], [4.83, 7.22, 22.177], [0.585, 5.947, 22.195], [4.84, 9.778, 22.19], [0.593, 8.48, 22.184]]}, "structure_relaxed_in_r2scan": {"lattice_angstrom": [[8.495, 0.0, 0.0], [0.0, 12.744, 0.0], [-2.282, 2.57, 41.082]], "species": ["Cu", "Cu", "Cu", "Cu", "Cu", "Cu", "Cu", "Cu", "Cu", "Cu", "Cu", "Cu", "Cu", "Cu", "Cu", "Cu", "Cu", "Cu", "Cu", "Cu", "Cu", "Cu", "Cu", "Cu", "Cu", "Cu", "Cu", "Cu", "Cu", "Cu", "P", "Cu", "Cu", "Cu", "Cu", "Cu", "Cu", "Cu", "Cu", "Cu", "P", "P", "P", "P", "P", "P", "In", "In", "In", "In", "In", "In", "As", "As", "As", "As", "As", "As", "In", "In", "In", "In", "In", "In", "P", "P", "P", "P", "P", "P", "In", "In", "In", "In", "In", "In", "As", "As", "As", "As", "As", "As", "In", "In", "In", "In", "In", "In", "P", "P", "P", "P", "P", "P", "In", "In", "In", "In", "In", "In", "As", "As", "As", "As", "As", "As", "In", "In", "In", "In", "In", "In", "P", "P", "P", "P", "P", "P", "In", "In", "In", "In", "In", "In", "As", "As", "As", "As", "As", "As", "In", "In", "In", "In", "In", "In", "P", "P", "P", "P", "P", "P", "In", "In", "In", "In", "In", "In", "As", "As", "Cu", "As", "As", "As", "Cu", "As", "Cu", "Cu", "Cu", "Cu", "Cu", "Cu", "Cu", "Cu", "Cu", "Cu", "Cu", "Cu", "Cu", "Cu", "Cu", "Cu", "Cu", "Cu", "Cu", "Cu", "Cu", "Cu", "Cu", "Cu", "Cu", "Cu", "Cu", "Cu", "Cu", "Cu", "Cu", "Cu", "Cu", "Cu", "Cu", "Cu", "Cu", "Cu", "Cu", "Cu", "Cu", "Cu", "Cu", "Cu", "Cu", "Cu", "Cu", "Cu", "Cu", "Cu", "Cu", "Cu", "Cu", "Cu", "Cu", "Cu", "Cu", "Cu", "Cu", "Cu", "Cu", "Cu", "Cu", "Cu", "Cu", "Cu", "Cu", "Cu", "Cu", "Cu", "Cu", "Cu", "Cu", "Cu", "Cu", "Cu", "Cu", "Cu", "Cu", "Cu"], "cartesian_positions_angstrom": [[4.819, 9.772, -17.859], [4.815, 7.215, -17.866], [0.557, 11.063, -17.849], [0.551, 5.919, -17.843], [0.526, 8.496, -17.843], [4.815, 2.116, -17.814], [0.548, 0.833, -17.801], [4.789, 4.653, -17.811], [0.544, 3.408, -17.804], [4.793, 12.332, -17.805], [2.491, 9.808, -16.849], [2.49, 7.182, -16.85], [6.732, 5.941, -16.767], [6.736, 11.049, -16.766], [2.502, 2.119, -16.748], [6.724, 0.813, -16.692], [6.72, 3.427, -16.697], [6.681, 8.492, -16.714], [2.461, 12.347, -16.686], [2.46, 4.634, -16.696], [0.153, 2.12, -15.744], [4.396, 5.914, -15.751], [4.401, 11.07, -15.747], [0.147, 9.763, -15.709], [0.145, 7.23, -15.711], [4.376, 8.492, -15.689], [4.455, 0.839, -15.629], [4.449, 3.409, -15.634], [0.196, 12.292, -15.609], [0.194, 4.693, -15.608], [2.036, 8.492, -15.027], [6.367, 12.223, -14.547], [6.268, 7.212, -14.55], [6.362, 4.766, -14.552], [6.271, 9.779, -14.553], [2.099, 3.357, -14.525], [2.098, 0.9, -14.527], [6.399, 2.122, -14.459], [2.099, 10.923, -14.482], [2.097, 6.062, -14.496], [4.099, 2.126, -13.676], [8.25, 10.832, -13.653], [8.246, 6.159, -13.66], [0.093, 2.134, -13.51], [4.267, 6.268, -13.524], [4.271, 10.734, -13.52], [8.433, 8.499, -12.253], [4.248, 8.499, -12.151], [4.313, 4.192, -12.028], [4.309, 0.067, -12.025], [0.025, 0.052, -11.998], [0.032, 4.206, -11.99], [2.074, 8.497, -10.621], [6.367, 8.498, -10.556], [2.174, 4.256, -10.479], [2.166, -0.002, -10.481], [6.399, 0.029, -10.446], [6.402, 4.224, -10.446], [6.371, 10.596, -8.961], [6.374, 2.126, -8.903], [6.371, 6.4, -8.961], [2.123, 10.58, -8.977], [2.122, 2.126, -8.942], [2.124, 6.416, -8.975], [8.495, 10.62, -7.501], [8.495, 2.124, -7.501], [8.495, 6.372, -7.501], [4.247, 10.62, -7.501], [4.247, 2.124, -7.501], [4.247, 6.372, -7.501], [0.0, 0.0, -6.048], [0.0, 4.248, -6.048], [0.0, 8.496, -6.048], [4.247, 0.0, -6.048], [4.247, 4.248, -6.048], [4.247, 8.496, -6.048], [6.371, 12.744, -4.501], [6.371, 4.248, -4.501], [6.371, 8.496, -4.501], [2.124, 12.744, -4.501], [2.124, 4.248, -4.501], [2.124, 8.496, -4.501], [6.371, 10.62, -2.952], [6.371, 2.124, -2.952], [6.371, 6.372, -2.952], [2.124, 10.62, -2.952], [2.124, 2.124, -2.952], [2.124, 6.372, -2.952], [8.495, 10.62, -1.5], [8.495, 2.124, -1.5], [8.495, 6.372, -1.5], [4.247, 10.62, -1.5], [4.247, 2.124, -1.5], [4.247, 6.372, -1.5], [0.0, 0.0, -0.047], [0.0, 4.248, -0.047], [0.0, 8.496, -0.047], [4.247, 0.0, -0.047], [4.247, 4.248, -0.047], [4.247, 8.496, -0.047], [6.371, 12.744, 1.5], [6.371, 4.248, 1.5], [6.371, 8.496, 1.5], [2.124, 12.744, 1.5], [2.124, 4.248, 1.5], [2.124, 8.496, 1.5], [6.371, 10.62, 3.048], [6.371, 2.124, 3.048], [6.371, 6.372, 3.048], [2.124, 10.62, 3.048], [2.124, 2.124, 3.048], [2.124, 6.372, 3.048], [8.495, 10.62, 4.501], [8.495, 2.124, 4.501], [8.495, 6.372, 4.501], [4.247, 10.62, 4.501], [4.247, 2.124, 4.501], [4.247, 6.372, 4.501], [0.0, 0.0, 5.954], [0.0, 4.248, 5.954], [0.0, 8.496, 5.954], [4.247, 0.0, 5.954], [4.247, 4.248, 5.954], [4.247, 8.496, 5.954], [6.371, 12.744, 7.501], [6.371, 4.248, 7.501], [6.371, 8.496, 7.501], [2.124, 12.744, 7.501], [2.124, 4.248, 7.501], [2.124, 8.496, 7.501], [6.391, 10.619, 9.039], [6.331, 2.125, 9.021], [6.398, 6.365, 9.069], [2.084, 10.626, 9.048], [2.061, 2.122, 9.037], [2.166, 6.375, 9.091], [4.244, 10.535, 10.45], [8.423, 2.067, 10.476], [4.206, 2.094, 10.449], [8.511, 6.328, 10.54], [4.313, 6.348, 10.574], [8.474, 10.615, 10.547], [4.226, 12.653, 11.854], [0.199, 4.159, 11.978], [4.264, 4.152, 12.018], [0.19, 8.464, 12.017], [8.344, 12.727, 12.059], [4.291, 8.499, 12.076], [6.044, 1.076, 13.506], [2.036, 1.162, 13.577], [2.191, 3.558, 13.637], [6.502, 9.614, 13.666], [2.216, 10.797, 13.674], [6.509, 4.814, 13.723], [2.198, 8.394, 13.686], [2.254, 5.97, 13.791], [4.128, 12.348, 14.554], [8.26, 0.828, 14.636], [4.192, 9.737, 14.64], [8.397, 11.039, 14.647], [8.359, 3.424, 14.666], [8.374, 8.471, 14.709], [4.193, 4.698, 14.702], [4.106, 2.186, 14.695], [8.436, 5.981, 14.758], [4.162, 7.242, 14.768], [1.816, 12.368, 15.701], [6.092, 11.078, 15.688], [6.08, 3.377, 15.75], [6.109, 6.004, 15.783], [6.078, 8.499, 15.807], [1.755, 2.167, 15.79], [6.024, 0.818, 15.851], [1.825, 9.766, 15.849], [1.827, 4.686, 15.891], [1.792, 7.258, 15.905], [3.784, 11.089, 16.789], [7.981, 2.123, 16.836], [8.004, 12.318, 16.837], [3.732, 0.863, 16.839], [3.753, 3.399, 16.859], [8.002, 9.789, 16.862], [3.769, 8.528, 16.878], [3.779, 5.96, 16.878], [7.993, 4.664, 16.88], [7.992, 7.247, 16.898], [5.667, 2.144, 17.93], [1.423, 0.858, 17.915], [5.673, 7.234, 17.93], [1.443, 11.087, 17.919], [5.68, 9.811, 17.916], [5.679, 12.308, 17.925], [5.664, 4.677, 17.922], [1.412, 3.392, 17.945], [1.426, 8.527, 17.968], [1.412, 5.954, 17.99], [7.58, 8.517, 19.007], [3.337, 7.233, 18.995], [7.6, 11.06, 18.995], [3.356, 9.806, 18.977], [7.591, 0.866, 18.986], [3.359, 12.339, 18.975], [7.578, 3.408, 18.995], [3.341, 2.133, 18.99], [7.575, 5.948, 19.002], [3.331, 4.68, 18.995], [1.023, 9.793, 20.057], [5.262, 8.515, 20.05], [1.026, 12.346, 20.051], [5.275, 11.06, 20.076], [1.008, 2.138, 20.062], [5.269, 0.861, 20.052], [0.998, 4.673, 20.079], [5.25, 3.417, 20.073], [0.995, 7.232, 20.077], [5.245, 5.954, 20.072], [2.955, 11.066, 21.102], [7.187, 9.783, 21.132], [2.939, 0.878, 21.113], [7.191, 12.339, 21.117], [2.928, 3.414, 21.126], [7.179, 2.15, 21.112], [2.922, 5.957, 21.128], [7.165, 4.682, 21.145], [2.932, 8.502, 21.105], [7.17, 7.222, 21.116], [4.851, 12.343, 22.202], [0.619, 11.064, 22.146], [4.85, 2.145, 22.183], [0.607, 0.893, 22.187], [4.84, 4.686, 22.231], [0.599, 3.422, 22.204], [4.842, 7.234, 22.184], [0.598, 5.945, 22.199], [4.85, 9.783, 22.198], [0.6, 8.488, 22.187]]}}, {"contact_face": "(311)", "contact_strains_percent": [6.2, -3.9], "area_angstrom2": 54.1, "formula": "As15Cu57In27P15", "electron_barrier_eV": -0.01, "hole_barrier_eV": 0.76, "interface_energy_J_per_m2": 0.87, "rough_electron_barriers_at_the_semiconductors_upper_and_lower_faces_from_the_field_in_its_middle_eV": [0.1, -0.12], "k_mesh": [6, 4, 1], "largest_force_eV_per_angstrom": 0.032, "relaxation_settled": true, "thickest_mixed_layer_angstrom": 0.6, "contact_atoms": 57, "contact_atoms_over_3.6_angstrom_from_the_semiconductors": 31, "structure_from_the_learned_potential": {"lattice_angstrom": [[4.247, 4.248, 0.0], [-8.495, 4.248, 0.0], [5.746, -0.25, 40.293]], "species": ["Cu", "Cu", "Cu", "Cu", "Cu", "Cu", "Cu", "Cu", "Cu", "Cu", "Cu", "Cu", "Cu", "Cu", "Cu", "P", "P", "Cu", "Cu", "Cu", "In", "In", "In", "As", "As", "As", "In", "In", "In", "P", "P", "P", "In", "In", "In", "As", "As", "As", "In", "In", "In", "P", "P", "P", "In", "In", "In", "As", "As", "As", "In", "In", "In", "P", "P", "P", "In", "In", "In", "As", "As", "As", "In", "In", "In", "P", "P", "P", "In", "In", "In", "As", "As", "As", "Cu", "Cu", "Cu", "Cu", "P", "Cu", "Cu", "Cu", "Cu", "Cu", "Cu", "Cu", "Cu", "Cu", "Cu", "Cu", "Cu", "Cu", "Cu", "Cu", "Cu", "Cu", "Cu", "Cu", "Cu", "Cu", "Cu", "Cu", "Cu", "Cu", "Cu", "Cu", "Cu", "Cu", "Cu", "Cu", "Cu", "Cu", "Cu", "Cu"], "cartesian_positions_angstrom": [[-3.716, 3.709, -16.874], [-4.565, 7.965, -16.894], [-6.281, 3.726, -16.836], [-1.152, 3.714, -16.869], [1.404, 3.68, -16.856], [-0.024, 1.745, -15.859], [-0.877, 6.032, -15.813], [-3.444, 5.994, -15.766], [-2.565, 1.7, -15.778], [-5.978, 5.959, -15.764], [0.173, 4.113, -14.714], [-2.359, 3.997, -14.724], [-4.904, 4.051, -14.631], [-7.484, 4.054, -14.667], [2.763, 3.964, -14.655], [-3.764, 2.146, -13.713], [-4.516, 6.329, -13.7], [-1.183, 2.102, -13.71], [1.272, 2.12, -13.697], [-2.033, 6.332, -13.699], [-0.025, 0.261, -12.13], [0.025, 4.018, -12.098], [-4.262, 4.273, -11.98], [-6.423, 4.231, -10.514], [2.131, 4.251, -10.524], [-2.089, 4.272, -10.523], [-2.125, 6.376, -8.926], [-6.366, 6.376, -8.951], [-2.127, 2.125, -8.955], [-4.247, 2.124, -7.501], [-4.247, 6.372, -7.501], [0.0, 2.124, -7.501], [-4.247, 4.248, -6.048], [0.0, 0.0, -6.048], [0.0, 4.248, -6.048], [-6.371, 4.248, -4.501], [2.124, 4.248, -4.501], [-2.124, 4.248, -4.501], [-2.124, 6.372, -2.952], [-6.371, 6.372, -2.952], [-2.124, 2.124, -2.952], [-4.247, 2.124, -1.5], [-4.247, 6.372, -1.5], [0.0, 2.124, -1.5], [-4.247, 4.248, -0.047], [0.0, 0.0, -0.047], [0.0, 4.248, -0.047], [-6.371, 4.248, 1.5], [2.124, 4.248, 1.5], [-2.124, 4.248, 1.5], [-2.124, 6.372, 3.048], [-6.371, 6.372, 3.048], [-2.124, 2.124, 3.048], [-4.247, 2.124, 4.501], [-4.247, 6.372, 4.501], [0.0, 2.124, 4.501], [-4.247, 4.248, 5.954], [0.0, 0.0, 5.954], [0.0, 4.248, 5.954], [-6.371, 4.248, 7.501], [2.124, 4.248, 7.501], [-2.124, 4.248, 7.501], [-2.134, 6.379, 9.043], [-6.364, 6.366, 9.048], [-2.132, 2.123, 9.041], [-0.001, 2.1, 10.487], [-4.261, 2.156, 10.495], [-4.241, 6.36, 10.521], [-0.018, 4.252, 11.883], [4.216, 4.236, 11.984], [-4.223, 4.256, 12.023], [-6.394, 4.19, 13.536], [2.037, 4.321, 13.537], [-2.024, 4.022, 13.648], [1.834, 2.118, 14.691], [-1.869, 6.322, 14.707], [-3.395, 2.071, 14.72], [-0.892, 2.025, 14.73], [-4.282, 6.263, 15.254], [-0.576, 4.384, 15.77], [-8.199, 4.365, 15.839], [-5.658, 4.365, 15.878], [-3.121, 4.347, 15.87], [1.96, 4.363, 15.912], [0.488, 2.402, 16.884], [-4.569, 2.375, 16.9], [-2.027, 2.407, 16.956], [-2.862, 6.693, 17.047], [-5.499, 6.685, 17.1], [0.78, 4.679, 18.01], [-4.312, 4.678, 18.023], [-1.737, 4.693, 18.015], [3.331, 4.723, 18.044], [-6.884, 4.733, 18.074], [-0.669, 2.751, 19.117], [1.832, 2.772, 19.182], [-3.21, 2.744, 19.1], [-4.082, 7.017, 19.177], [-1.501, 7.004, 19.105], [0.42, 0.814, 20.227], [-5.502, 5.063, 20.179], [2.138, 5.062, 20.201], [-2.948, 5.05, 20.165], [-0.392, 5.048, 20.17], [-2.699, 7.353, 21.272], [-4.406, 3.112, 21.256], [-5.271, 7.368, 21.301], [-1.863, 3.107, 21.267], [0.662, 3.111, 21.317], [-1.579, 5.408, 22.313], [0.946, 5.419, 22.35], [-4.152, 5.416, 22.328], [-0.763, 1.177, 22.39], [-6.684, 5.392, 22.34]]}, "structure_relaxed_in_r2scan": {"lattice_angstrom": [[4.247, 4.248, 0.0], [-8.495, 4.248, 0.0], [5.776, -0.191, 40.286]], "species": ["Cu", "Cu", "Cu", "Cu", "Cu", "Cu", "Cu", "Cu", "Cu", "Cu", "Cu", "Cu", "Cu", "Cu", "Cu", "P", "P", "Cu", "Cu", "Cu", "In", "In", "In", "As", "As", "As", "In", "In", "In", "P", "P", "P", "In", "In", "In", "As", "As", "As", "In", "In", "In", "P", "P", "P", "In", "In", "In", "As", "As", "As", "In", "In", "In", "P", "P", "P", "In", "In", "In", "As", "As", "As", "In", "In", "In", "P", "P", "P", "In", "In", "In", "As", "As", "As", "Cu", "Cu", "Cu", "Cu", "P", "Cu", "Cu", "Cu", "Cu", "Cu", "Cu", "Cu", "Cu", "Cu", "Cu", "Cu", "Cu", "Cu", "Cu", "Cu", "Cu", "Cu", "Cu", "Cu", "Cu", "Cu", "Cu", "Cu", "Cu", "Cu", "Cu", "Cu", "Cu", "Cu", "Cu", "Cu", "Cu", "Cu", "Cu", "Cu"], "cartesian_positions_angstrom": [[-3.717, 3.696, -16.853], [-4.565, 7.946, -16.881], [-6.278, 3.716, -16.831], [-1.163, 3.698, -16.877], [1.401, 3.666, -16.858], [-0.025, 1.737, -15.855], [-0.876, 6.01, -15.823], [-3.445, 5.986, -15.767], [-2.555, 1.7, -15.786], [-5.98, 5.951, -15.769], [0.181, 4.104, -14.726], [-2.338, 4.005, -14.725], [-4.908, 4.033, -14.629], [-7.453, 4.061, -14.665], [2.766, 3.98, -14.665], [-3.712, 2.14, -13.742], [-4.553, 6.346, -13.722], [-1.167, 2.109, -13.703], [1.303, 2.129, -13.681], [-2.026, 6.327, -13.715], [-0.018, 0.251, -12.164], [0.011, 4.031, -12.129], [-4.269, 4.276, -12.005], [-6.431, 4.234, -10.506], [2.129, 4.25, -10.533], [-2.096, 4.276, -10.519], [-2.126, 6.376, -8.934], [-6.362, 6.38, -8.958], [-2.133, 2.12, -8.964], [-4.247, 2.124, -7.501], [-4.247, 6.372, -7.501], [0.0, 2.124, -7.501], [-4.247, 4.248, -6.048], [0.0, 0.0, -6.048], [0.0, 4.248, -6.048], [-6.371, 4.248, -4.501], [2.124, 4.248, -4.501], [-2.124, 4.248, -4.501], [-2.124, 6.372, -2.952], [-6.371, 6.372, -2.952], [-2.124, 2.124, -2.952], [-4.247, 2.124, -1.5], [-4.247, 6.372, -1.5], [0.0, 2.124, -1.5], [-4.247, 4.248, -0.047], [0.0, 0.0, -0.047], [0.0, 4.248, -0.047], [-6.371, 4.248, 1.5], [2.124, 4.248, 1.5], [-2.124, 4.248, 1.5], [-2.124, 6.372, 3.048], [-6.371, 6.372, 3.048], [-2.124, 2.124, 3.048], [-4.247, 2.124, 4.501], [-4.247, 6.372, 4.501], [0.0, 2.124, 4.501], [-4.247, 4.248, 5.954], [0.0, 0.0, 5.954], [0.0, 4.248, 5.954], [-6.371, 4.248, 7.501], [2.124, 4.248, 7.501], [-2.124, 4.248, 7.501], [-2.14, 6.383, 9.052], [-6.361, 6.361, 9.055], [-2.13, 2.122, 9.046], [-0.002, 2.099, 10.487], [-4.26, 2.169, 10.49], [-4.248, 6.364, 10.53], [-0.022, 4.264, 11.872], [4.2, 4.243, 12.0], [-4.208, 4.26, 12.042], [-6.403, 4.171, 13.532], [2.011, 4.304, 13.545], [-1.996, 4.014, 13.648], [1.82, 2.09, 14.697], [-1.884, 6.301, 14.726], [-3.397, 2.063, 14.719], [-0.899, 2.011, 14.726], [-4.286, 6.248, 15.292], [-0.583, 4.372, 15.783], [-8.21, 4.344, 15.833], [-5.678, 4.351, 15.886], [-3.134, 4.324, 15.873], [1.95, 4.346, 15.91], [0.48, 2.385, 16.887], [-4.565, 2.376, 16.899], [-2.033, 2.391, 16.953], [-2.854, 6.681, 17.066], [-5.512, 6.671, 17.108], [0.778, 4.674, 18.009], [-4.321, 4.672, 18.033], [-1.743, 4.689, 18.017], [3.333, 4.718, 18.042], [-6.893, 4.719, 18.081], [-0.673, 2.749, 19.112], [1.837, 2.764, 19.185], [-3.209, 2.743, 19.099], [-4.087, 7.013, 19.17], [-1.497, 7.002, 19.108], [0.42, 0.823, 20.223], [-5.494, 5.068, 20.179], [2.144, 5.072, 20.194], [-2.95, 5.058, 20.17], [-0.386, 5.047, 20.171], [-2.684, 7.382, 21.261], [-4.388, 3.133, 21.257], [-5.264, 7.392, 21.299], [-1.844, 3.137, 21.268], [0.678, 3.132, 21.316], [-1.555, 5.447, 22.303], [0.97, 5.451, 22.342], [-4.131, 5.453, 22.32], [-0.743, 1.217, 22.379], [-6.658, 5.434, 22.331]]}}, {"contact_face": "(311)", "contact_strains_percent": [1.3, -4.0], "area_angstrom2": 72.2, "formula": "As18Cu80In36P21", "electron_barrier_eV": 0.04, "hole_barrier_eV": 0.71, "interface_energy_J_per_m2": 0.9, "rough_electron_barriers_at_the_semiconductors_upper_and_lower_faces_from_the_field_in_its_middle_eV": [0.1, -0.02], "k_mesh": [4, 4, 1], "largest_force_eV_per_angstrom": 0.032, "relaxation_settled": true, "thickest_mixed_layer_angstrom": 0.6, "contact_atoms": 80, "contact_atoms_over_3.6_angstrom_from_the_semiconductors": 47, "structure_from_the_learned_potential": {"lattice_angstrom": [[-8.495, 0.0, 0.0], [-4.247, -8.496, 0.0], [-4.511, -4.03, 40.289]], "species": ["Cu", "Cu", "Cu", "Cu", "Cu", "Cu", "Cu", "Cu", "Cu", "Cu", "Cu", "Cu", "Cu", "Cu", "Cu", "Cu", "Cu", "Cu", "Cu", "Cu", "Cu", "P", "Cu", "Cu", "Cu", "Cu", "Cu", "Cu", "P", "P", "P", "P", "In", "In", "In", "In", "As", "As", "As", "As", "In", "In", "In", "In", "P", "P", "P", "P", "In", "In", "In", "In", "As", "As", "As", "As", "In", "In", "In", "In", "P", "P", "P", "P", "In", "In", "In", "In", "As", "As", "As", "As", "In", "In", "In", "In", "P", "P", "P", "P", "In", "In", "In", "In", "As", "As", "As", "As", "In", "In", "In", "In", "P", "P", "P", "P", "In", "In", "In", "In", "As", "As", "Cu", "Cu", "Cu", "Cu", "Cu", "Cu", "Cu", "Cu", "Cu", "Cu", "Cu", "Cu", "Cu", "Cu", "Cu", "Cu", "Cu", "Cu", "Cu", "Cu", "Cu", "Cu", "Cu", "Cu", "Cu", "Cu", "Cu", "Cu", "Cu", "Cu", "Cu", "Cu", "Cu", "Cu", "Cu", "Cu", "Cu", "Cu", "Cu", "Cu", "Cu", "Cu", "Cu", "Cu", "Cu", "Cu", "Cu", "Cu", "Cu", "Cu", "Cu", "Cu", "Cu"], "cartesian_positions_angstrom": [[-9.007, -3.027, -17.927], [-4.747, -1.802, -17.926], [-9.008, -5.461, -17.927], [-4.748, -6.684, -17.924], [-4.72, -4.242, -17.911], [-0.482, -0.595, -17.885], [-8.976, -7.891, -17.886], [-6.721, -5.48, -16.894], [-6.721, -3.007, -16.895], [-10.961, -6.673, -16.828], [-2.466, -1.813, -16.829], [-2.422, -4.243, -16.758], [-6.687, -0.58, -16.763], [-6.687, -7.906, -16.764], [-8.651, -1.785, -15.756], [-8.651, -6.702, -15.757], [-4.406, -3.037, -15.717], [-4.406, -5.449, -15.717], [-8.652, -4.244, -15.686], [-4.451, -0.628, -15.631], [-4.451, -7.857, -15.63], [-6.32, -4.242, -14.992], [-10.586, -5.486, -14.547], [-2.094, -3.0, -14.548], [-10.637, -7.873, -14.524], [-2.143, -0.611, -14.524], [-6.408, -6.555, -14.467], [-6.408, -1.931, -14.465], [-4.072, -6.531, -13.621], [-4.073, -1.954, -13.62], [-8.606, -2.036, -13.506], [-8.604, -6.455, -13.507], [-4.159, -4.243, -12.194], [-8.516, -4.246, -12.117], [-4.28, -8.501, -11.951], [-8.529, -8.482, -11.946], [-6.328, -4.245, -10.624], [-10.61, -4.244, -10.521], [-6.399, -8.464, -10.429], [-6.402, -0.025, -10.428], [-10.621, -6.35, -8.941], [-6.368, -6.303, -8.952], [-6.369, -2.185, -8.952], [-2.127, -2.136, -8.94], [-8.495, -6.372, -7.501], [-4.247, -6.372, -7.501], [-4.247, -2.124, -7.501], [-8.495, -2.124, -7.501], [-8.495, -4.248, -6.048], [-4.247, -4.248, -6.048], [-4.247, 0.0, -6.048], [0.0, 0.0, -6.048], [-10.618, -4.248, -4.501], [-6.371, -4.248, -4.501], [-6.371, 0.0, -4.501], [-2.124, 0.0, -4.501], [-10.618, -6.372, -2.952], [-6.371, -6.372, -2.952], [-6.371, -2.124, -2.952], [-2.124, -2.124, -2.952], [-8.495, -6.372, -1.5], [-4.247, -6.372, -1.5], [-4.247, -2.124, -1.5], [-8.495, -2.124, -1.5], [-8.495, -4.248, -0.047], [-4.247, -4.248, -0.047], [-4.247, 0.0, -0.047], [0.0, 0.0, -0.047], [-10.618, -4.248, 1.5], [-6.371, -4.248, 1.5], [-6.371, 0.0, 1.5], [-2.124, 0.0, 1.5], [-10.618, -6.372, 3.048], [-6.371, -6.372, 3.048], [-6.371, -2.124, 3.048], [-2.124, -2.124, 3.048], [-8.495, -6.372, 4.501], [-4.247, -6.372, 4.501], [-4.247, -2.124, 4.501], [-8.495, -2.124, 4.501], [-8.495, -4.248, 5.954], [-4.247, -4.248, 5.954], [-4.247, 0.0, 5.954], [0.0, 0.0, 5.954], [-10.618, -4.248, 7.501], [-6.371, -4.248, 7.501], [-6.371, 0.0, 7.501], [-2.124, 0.0, 7.501], [-10.62, -6.376, 9.045], [-6.376, -6.37, 9.034], [-6.373, -2.106, 9.04], [-2.12, -2.139, 9.058], [-8.478, -2.132, 10.511], [-4.261, -2.135, 10.511], [-4.246, -6.392, 10.503], [-8.503, -6.367, 10.507], [-4.564, -4.27, 11.942], [-3.996, 0.001, 11.948], [-0.304, -0.009, 11.971], [-8.213, -4.252, 11.98], [-2.115, -3.467, 13.507], [-10.615, -8.295, 13.525], [-6.366, -7.105, 13.622], [-2.138, -1.011, 13.628], [-10.618, -5.882, 13.635], [-6.367, -4.583, 13.731], [-4.103, -4.63, 14.651], [-8.311, -0.968, 14.662], [-8.337, -8.284, 14.674], [-8.328, -3.416, 14.678], [-8.275, -5.842, 14.691], [-4.111, -7.048, 14.679], [-4.086, -2.227, 14.708], [-6.045, -1.013, 15.722], [-1.762, -2.2, 15.789], [-6.008, -5.855, 15.798], [-10.279, -7.068, 15.793], [-10.289, -4.631, 15.796], [-6.04, -3.402, 15.828], [-6.046, -8.275, 15.823], [-7.991, -2.203, 16.86], [-3.76, -0.991, 16.872], [-7.996, -7.056, 16.884], [-7.986, -4.631, 16.885], [-3.749, -5.847, 16.883], [-12.255, -8.276, 16.897], [-3.758, -3.419, 16.902], [-5.702, -4.636, 17.998], [-9.948, -3.419, 17.984], [-5.708, -2.188, 17.98], [-5.707, -7.061, 18.003], [-9.95, -5.846, 17.963], [-1.466, -1.001, 17.986], [-9.956, -8.274, 17.974], [-7.654, -5.846, 19.082], [-3.401, -4.63, 19.08], [-7.651, -3.419, 19.075], [-7.665, -8.274, 19.078], [-11.902, -7.056, 19.071], [-3.409, -2.201, 19.084], [-7.662, -0.997, 19.067], [-9.606, -7.056, 20.175], [-5.351, -5.843, 20.185], [-9.596, -4.628, 20.176], [-5.36, -0.989, 20.182], [-5.366, -8.277, 20.176], [-5.35, -3.421, 20.177], [-1.107, -2.21, 20.179], [-11.562, -8.273, 21.23], [-7.308, -7.062, 21.281], [-3.056, -5.833, 21.272], [-7.306, -2.217, 21.272], [-3.061, -0.989, 21.283], [-7.294, -4.633, 21.274], [-3.047, -3.417, 21.274]]}, "structure_relaxed_in_r2scan": {"lattice_angstrom": [[-8.495, 0.0, 0.0], [-4.247, -8.496, 0.0], [-4.512, -4.026, 40.299]], "species": ["Cu", "Cu", "Cu", "Cu", "Cu", "Cu", "Cu", "Cu", "Cu", "Cu", "Cu", "Cu", "Cu", "Cu", "Cu", "Cu", "Cu", "Cu", "Cu", "Cu", "Cu", "P", "Cu", "Cu", "Cu", "Cu", "Cu", "Cu", "P", "P", "P", "P", "In", "In", "In", "In", "As", "As", "As", "As", "In", "In", "In", "In", "P", "P", "P", "P", "In", "In", "In", "In", "As", "As", "As", "As", "In", "In", "In", "In", "P", "P", "P", "P", "In", "In", "In", "In", "As", "As", "As", "As", "In", "In", "In", "In", "P", "P", "P", "P", "In", "In", "In", "In", "As", "As", "As", "As", "In", "In", "In", "In", "P", "P", "P", "P", "In", "In", "In", "In", "As", "As", "Cu", "Cu", "Cu", "Cu", "Cu", "Cu", "Cu", "Cu", "Cu", "Cu", "Cu", "Cu", "Cu", "Cu", "Cu", "Cu", "Cu", "Cu", "Cu", "Cu", "Cu", "Cu", "Cu", "Cu", "Cu", "Cu", "Cu", "Cu", "Cu", "Cu", "Cu", "Cu", "Cu", "Cu", "Cu", "Cu", "Cu", "Cu", "Cu", "Cu", "Cu", "Cu", "Cu", "Cu", "Cu", "Cu", "Cu", "Cu", "Cu", "Cu", "Cu", "Cu", "Cu"], "cartesian_positions_angstrom": [[-9.012, -3.028, -17.955], [-4.742, -1.802, -17.946], [-9.019, -5.462, -17.952], [-4.745, -6.685, -17.95], [-4.72, -4.245, -17.935], [-0.469, -0.594, -17.909], [-8.969, -7.889, -17.899], [-6.734, -5.485, -16.939], [-6.724, -2.991, -16.941], [-10.962, -6.668, -16.835], [-2.462, -1.809, -16.835], [-2.421, -4.241, -16.779], [-6.679, -0.576, -16.774], [-6.677, -7.902, -16.772], [-8.658, -1.78, -15.776], [-8.657, -6.7, -15.767], [-4.39, -3.028, -15.731], [-4.4, -5.46, -15.746], [-8.656, -4.236, -15.723], [-4.437, -0.624, -15.653], [-4.437, -7.862, -15.656], [-6.308, -4.238, -15.078], [-10.573, -5.488, -14.56], [-2.079, -2.986, -14.563], [-10.641, -7.885, -14.546], [-2.145, -0.593, -14.545], [-6.386, -6.541, -14.475], [-6.391, -1.938, -14.489], [-4.059, -6.529, -13.636], [-4.06, -1.965, -13.623], [-8.588, -2.046, -13.521], [-8.587, -6.452, -13.512], [-4.197, -4.244, -12.193], [-8.526, -4.248, -12.122], [-4.284, -8.505, -11.97], [-8.535, -8.486, -11.961], [-6.346, -4.248, -10.606], [-10.627, -4.248, -10.522], [-6.401, -8.468, -10.435], [-6.405, -0.027, -10.43], [-10.62, -6.358, -8.945], [-6.37, -6.316, -8.952], [-6.37, -2.18, -8.95], [-2.125, -2.136, -8.946], [-8.495, -6.372, -7.501], [-4.247, -6.372, -7.501], [-4.247, -2.124, -7.501], [-8.495, -2.124, -7.501], [-8.495, -4.248, -6.048], [-4.247, -4.248, -6.048], [-4.247, 0.0, -6.048], [0.0, 0.0, -6.048], [-10.618, -4.248, -4.501], [-6.371, -4.248, -4.501], [-6.371, 0.0, -4.501], [-2.124, 0.0, -4.501], [-10.618, -6.372, -2.952], [-6.371, -6.372, -2.952], [-6.371, -2.124, -2.952], [-2.124, -2.124, -2.952], [-8.495, -6.372, -1.5], [-4.247, -6.372, -1.5], [-4.247, -2.124, -1.5], [-8.495, -2.124, -1.5], [-8.495, -4.248, -0.047], [-4.247, -4.248, -0.047], [-4.247, 0.0, -0.047], [0.0, 0.0, -0.047], [-10.618, -4.248, 1.5], [-6.371, -4.248, 1.5], [-6.371, 0.0, 1.5], [-2.124, 0.0, 1.5], [-10.618, -6.372, 3.048], [-6.371, -6.372, 3.048], [-6.371, -2.124, 3.048], [-2.124, -2.124, 3.048], [-8.495, -6.372, 4.501], [-4.247, -6.372, 4.501], [-4.247, -2.124, 4.501], [-8.495, -2.124, 4.501], [-8.495, -4.248, 5.954], [-4.247, -4.248, 5.954], [-4.247, 0.0, 5.954], [0.0, 0.0, 5.954], [-10.618, -4.248, 7.501], [-6.371, -4.248, 7.501], [-6.371, 0.0, 7.501], [-2.124, 0.0, 7.501], [-10.614, -6.377, 9.057], [-6.371, -6.369, 9.048], [-6.371, -2.104, 9.05], [-2.116, -2.144, 9.07], [-8.475, -2.115, 10.52], [-4.259, -2.126, 10.514], [-4.241, -6.386, 10.51], [-8.498, -6.359, 10.521], [-4.571, -4.256, 11.971], [-3.962, 0.004, 11.973], [-0.308, 0.012, 12.004], [-8.198, -4.236, 12.007], [-2.138, -3.466, 13.538], [-10.591, -8.293, 13.564], [-6.37, -7.101, 13.609], [-2.131, -1.004, 13.629], [-10.603, -5.879, 13.631], [-6.366, -4.602, 13.738], [-4.104, -4.633, 14.656], [-8.318, -0.97, 14.646], [-8.33, -8.284, 14.686], [-8.339, -3.422, 14.67], [-8.272, -5.851, 14.697], [-4.124, -7.051, 14.661], [-4.095, -2.224, 14.694], [-6.056, -1.022, 15.732], [-1.771, -2.192, 15.787], [-6.011, -5.866, 15.811], [-10.289, -7.058, 15.794], [-10.291, -4.633, 15.81], [-6.042, -3.404, 15.819], [-6.051, -8.272, 15.817], [-7.998, -2.211, 16.852], [-3.765, -0.995, 16.872], [-8.005, -7.061, 16.886], [-7.984, -4.634, 16.89], [-3.756, -5.85, 16.878], [-12.256, -8.281, 16.884], [-3.766, -3.418, 16.894], [-5.695, -4.641, 17.994], [-9.95, -3.416, 17.982], [-5.712, -2.194, 17.985], [-5.708, -7.066, 18.01], [-9.946, -5.846, 17.973], [-1.463, -1.004, 17.988], [-9.957, -8.277, 17.973], [-7.643, -5.855, 19.087], [-3.404, -4.627, 19.074], [-7.647, -3.421, 19.075], [-7.664, -8.282, 19.082], [-11.902, -7.055, 19.06], [-3.399, -2.205, 19.08], [-7.663, -0.997, 19.057], [-9.605, -7.056, 20.172], [-5.348, -5.843, 20.18], [-9.59, -4.627, 20.167], [-5.36, -0.99, 20.177], [-5.373, -8.275, 20.169], [-5.349, -3.418, 20.167], [-1.104, -2.211, 20.177], [-11.568, -8.271, 21.212], [-7.313, -7.057, 21.279], [-3.056, -5.828, 21.25], [-7.312, -2.216, 21.254], [-3.062, -0.989, 21.282], [-7.289, -4.631, 21.268], [-3.043, -3.416, 21.266]]}}, {"contact_face": "(111)", "contact_strains_percent": [0.8, -3.0], "area_angstrom2": 108.3, "formula": "As30Cu141In60P30", "electron_barrier_eV": 0.01, "hole_barrier_eV": 0.74, "interface_energy_J_per_m2": 0.98, "k_mesh": [4, 2, 1], "largest_force_eV_per_angstrom": 0.027, "relaxation_settled": true, "thickest_mixed_layer_angstrom": 0.2, "contact_atoms": 141, "contact_atoms_over_3.6_angstrom_from_the_semiconductors": 100, "structure_from_the_learned_potential": {"lattice_angstrom": [[0.0, 8.496, 0.0], [-12.742, 0.0, 0.0], [-0.508, -0.304, 45.15]], "species": ["Cu", "Cu", "Cu", "Cu", "Cu", "Cu", "Cu", "Cu", "Cu", "Cu", "Cu", "Cu", "Cu", "Cu", "Cu", "Cu", "Cu", "Cu", "Cu", "Cu", "Cu", "Cu", "Cu", "Cu", "Cu", "Cu", "Cu", "Cu", "Cu", "Cu", "Cu", "Cu", "Cu", "Cu", "Cu", "Cu", "Cu", "Cu", "Cu", "Cu", "P", "P", "P", "P", "P", "P", "Cu", "In", "In", "In", "In", "In", "In", "As", "As", "As", "As", "As", "As", "In", "In", "In", "In", "In", "In", "P", "P", "P", "P", "P", "P", "In", "In", "In", "In", "In", "In", "As", "As", "As", "As", "As", "As", "In", "In", "In", "In", "In", "In", "P", "P", "P", "P", "P", "P", "In", "In", "In", "In", "In", "In", "As", "As", "As", "As", "As", "As", "In", "In", "In", "In", "In", "In", "P", "P", "P", "P", "P", "P", "In", "In", "In", "In", "In", "In", "As", "As", "As", "As", "As", "As", "In", "In", "In", "In", "In", "In", "P", "P", "P", "P", "P", "P", "In", "In", "In", "In", "In", "In", "As", "As", "As", "As", "As", "As", "In", "In", "In", "In", "In", "In", "Cu", "Cu", "Cu", "Cu", "Cu", "Cu", "Cu", "Cu", "Cu", "Cu", "Cu", "Cu", "Cu", "Cu", "Cu", "Cu", "Cu", "Cu", "Cu", "Cu", "Cu", "Cu", "Cu", "Cu", "Cu", "Cu", "Cu", "Cu", "Cu", "Cu", "Cu", "Cu", "Cu", "Cu", "Cu", "Cu", "Cu", "Cu", "Cu", "Cu", "Cu", "Cu", "Cu", "Cu", "Cu", "Cu", "Cu", "Cu", "Cu", "Cu", "Cu", "Cu", "Cu", "Cu", "Cu", "Cu", "Cu", "Cu", "Cu", "Cu", "Cu", "Cu", "Cu", "Cu", "Cu", "Cu", "Cu", "Cu", "Cu", "Cu", "Cu", "Cu", "Cu", "Cu", "Cu", "Cu", "Cu", "Cu", "Cu", "Cu", "Cu", "Cu", "Cu", "Cu", "Cu", "Cu", "Cu", "Cu", "Cu", "Cu", "Cu", "Cu", "Cu", "Cu", "Cu", "Cu", "Cu", "Cu", "Cu", "Cu"], "cartesian_positions_angstrom": [[-3.411, 6.887, -17.476], [-0.858, 6.887, -17.474], [-8.505, 6.868, -17.41], [-0.868, 2.642, -17.441], [-3.401, 2.642, -17.442], [-8.505, 2.621, -17.404], [-4.703, 4.748, -17.428], [-12.309, 4.749, -17.428], [-11.042, 2.621, -17.413], [-5.968, 2.621, -17.414], [-2.135, 4.75, -17.425], [-5.959, 6.874, -17.402], [-11.051, 6.874, -17.401], [-2.135, 0.512, -17.416], [-12.321, 0.508, -17.394], [-4.691, 0.508, -17.394], [-7.208, 0.49, -17.344], [-9.802, 0.49, -17.343], [-9.802, 4.74, -17.342], [-7.208, 4.74, -17.343], [-3.407, 5.417, -15.442], [-0.865, 5.417, -15.441], [-12.327, 3.316, -15.396], [-4.686, 3.316, -15.398], [-8.506, 1.12, -15.358], [-2.135, 7.545, -15.408], [-8.506, 5.364, -15.356], [-3.36, 1.18, -15.366], [-12.332, 7.569, -15.369], [-0.911, 1.179, -15.365], [-4.68, 7.569, -15.37], [-7.208, 7.516, -15.286], [-9.804, 7.516, -15.287], [-7.201, 3.272, -15.278], [-9.812, 3.272, -15.278], [-2.136, 3.296, -15.296], [-11.05, 1.183, -15.214], [-5.939, 5.434, -15.218], [-11.074, 5.434, -15.219], [-5.962, 1.183, -15.212], [-12.558, 1.961, -13.562], [-4.45, 1.963, -13.562], [-8.507, 6.699, -13.545], [-8.506, 2.453, -13.545], [-12.616, 6.21, -13.477], [-4.398, 6.212, -13.476], [-2.136, 6.001, -13.41], [-8.491, 4.548, -12.064], [-8.492, 0.3, -12.063], [-4.286, 8.394, -12.044], [-12.698, 8.391, -12.043], [-4.319, 4.052, -12.034], [-12.664, 4.05, -12.033], [-2.121, 4.178, -10.559], [-2.122, 8.435, -10.54], [-6.391, 0.043, -10.492], [-10.593, 0.042, -10.492], [-10.58, 4.283, -10.475], [-6.403, 4.284, -10.476], [-10.617, 6.411, -8.936], [-10.613, 2.151, -8.932], [-6.374, 6.412, -8.936], [-6.378, 2.153, -8.932], [-2.124, 6.315, -8.966], [-2.124, 2.073, -8.96], [-8.495, 6.372, -7.501], [-8.495, 2.124, -7.501], [-4.247, 6.372, -7.501], [-4.247, 2.124, -7.501], [0.0, 6.372, -7.501], [0.0, 2.124, -7.501], [-8.495, 8.496, -6.048], [-8.495, 4.248, -6.048], [-4.247, 8.496, -6.048], [-4.247, 4.248, -6.048], [0.0, 0.0, -6.048], [0.0, 4.248, -6.048], [-10.618, 8.496, -4.501], [-10.618, 4.248, -4.501], [-6.371, 8.496, -4.501], [-6.371, 4.248, -4.501], [-2.124, 8.496, -4.501], [-2.124, 4.248, -4.501], [-10.618, 6.372, -2.952], [-10.618, 2.124, -2.952], [-6.371, 6.372, -2.952], [-6.371, 2.124, -2.952], [-2.124, 6.372, -2.952], [-2.124, 2.124, -2.952], [-8.495, 6.372, -1.5], [-8.495, 2.124, -1.5], [-4.247, 6.372, -1.5], [-4.247, 2.124, -1.5], [0.0, 6.372, -1.5], [0.0, 2.124, -1.5], [-8.495, 8.496, -0.047], [-8.495, 4.248, -0.047], [-4.247, 8.496, -0.047], [-4.247, 4.248, -0.047], [0.0, 0.0, -0.047], [0.0, 4.248, -0.047], [-10.618, 8.496, 1.5], [-10.618, 4.248, 1.5], [-6.371, 8.496, 1.5], [-6.371, 4.248, 1.5], [-2.124, 8.496, 1.5], [-2.124, 4.248, 1.5], [-10.618, 6.372, 3.048], [-10.618, 2.124, 3.048], [-6.371, 6.372, 3.048], [-6.371, 2.124, 3.048], [-2.124, 6.372, 3.048], [-2.124, 2.124, 3.048], [-8.495, 6.372, 4.501], [-8.495, 2.124, 4.501], [-4.247, 6.372, 4.501], [-4.247, 2.124, 4.501], [0.0, 6.372, 4.501], [0.0, 2.124, 4.501], [-8.495, 8.496, 5.954], [-8.495, 4.248, 5.954], [-4.247, 8.496, 5.954], [-4.247, 4.248, 5.954], [0.0, 0.0, 5.954], [0.0, 4.248, 5.954], [-10.618, 8.496, 7.501], [-10.618, 4.248, 7.501], [-6.371, 8.496, 7.501], [-6.371, 4.248, 7.501], [-2.124, 8.496, 7.501], [-2.124, 4.248, 7.501], [-10.626, 6.372, 9.044], [-10.625, 2.124, 9.044], [-6.378, 6.373, 9.04], [-6.379, 2.125, 9.04], [-2.127, 6.372, 9.045], [-2.126, 2.124, 9.044], [-4.254, 2.13, 10.495], [-8.499, 6.376, 10.498], [-4.254, 6.379, 10.498], [-8.499, 2.128, 10.501], [-12.745, 6.344, 10.51], [-12.745, 2.096, 10.51], [-4.253, 4.255, 11.942], [-8.498, 4.255, 11.946], [-4.254, 0.01, 11.942], [-8.498, 0.004, 11.945], [-0.004, 8.465, 11.962], [-12.743, 4.217, 11.962], [-6.373, 4.327, 13.521], [-2.137, 4.185, 13.523], [-6.375, 0.079, 13.521], [-10.613, 8.424, 13.528], [-10.612, 4.177, 13.529], [-2.139, 8.434, 13.524], [-6.388, 2.221, 15.106], [-6.358, 6.468, 15.106], [-2.219, 6.297, 15.107], [-10.55, 2.038, 15.113], [-10.562, 6.288, 15.115], [-2.207, 2.051, 15.108], [-3.919, 5.39, 17.262], [-0.093, 3.223, 17.275], [-0.093, 7.472, 17.277], [-3.917, 1.142, 17.268], [-9.008, 5.38, 17.296], [-9.007, 1.132, 17.295], [-7.744, 7.473, 17.309], [-7.745, 3.226, 17.31], [-5.185, 3.233, 17.332], [-5.184, 7.482, 17.335], [-11.574, 1.122, 17.38], [-11.574, 5.37, 17.382], [-2.646, 7.501, 17.381], [-2.647, 3.253, 17.38], [-10.285, 3.249, 17.397], [-10.284, 7.497, 17.397], [-1.353, 5.369, 17.396], [-1.353, 1.122, 17.399], [-6.466, 1.107, 17.426], [-6.467, 5.355, 17.425], [-3.923, 3.919, 19.388], [-9.004, 3.91, 19.401], [-9.003, 8.159, 19.403], [-3.922, 8.167, 19.391], [-11.569, 3.905, 19.416], [-11.569, 8.153, 19.416], [-1.358, 3.905, 19.413], [-1.358, 8.153, 19.414], [-6.468, 8.146, 19.423], [-6.468, 3.897, 19.422], [-7.751, 6.028, 19.448], [-7.751, 1.78, 19.449], [-5.179, 1.783, 19.444], [-0.09, 6.036, 19.446], [-5.178, 6.03, 19.443], [-0.089, 1.788, 19.447], [-2.652, 6.03, 19.444], [-10.28, 1.775, 19.457], [-2.651, 1.782, 19.447], [-10.279, 6.024, 19.458], [-11.558, 6.698, 21.514], [-11.558, 2.449, 21.516], [-0.091, 0.323, 21.505], [-1.366, 6.701, 21.502], [-0.09, 4.57, 21.502], [-1.366, 2.453, 21.504], [-2.644, 0.326, 21.492], [-3.918, 6.704, 21.502], [-2.644, 4.572, 21.488], [-3.919, 2.457, 21.504], [-5.191, 0.324, 21.5], [-6.468, 6.696, 21.508], [-5.192, 4.57, 21.497], [-6.467, 2.448, 21.51], [-7.741, 0.319, 21.511], [-9.012, 6.696, 21.523], [-7.743, 4.566, 21.508], [-9.012, 2.447, 21.52], [-10.284, 0.317, 21.508], [-10.282, 4.565, 21.506], [-0.09, 7.364, 23.584], [-0.09, 3.115, 23.586], [-1.366, 0.997, 23.575], [-2.642, 7.37, 23.568], [-1.365, 5.242, 23.568], [-2.642, 3.122, 23.569], [-3.919, 0.997, 23.575], [-5.195, 7.365, 23.581], [-3.92, 5.243, 23.568], [-5.195, 3.116, 23.583], [-6.467, 0.991, 23.589], [-7.742, 7.36, 23.603], [-6.47, 5.238, 23.58], [-7.745, 3.111, 23.597], [-9.014, 0.984, 23.599], [-10.284, 7.36, 23.603], [-9.013, 5.234, 23.604], [-10.281, 3.111, 23.598], [-11.559, 0.99, 23.592], [-11.555, 5.237, 23.583], [-1.368, 8.041, 25.644], [-1.367, 3.789, 25.643], [-2.643, 1.665, 25.646], [-3.918, 8.041, 25.644], [-2.643, 5.909, 25.63], [-3.919, 3.79, 25.643], [-5.195, 1.659, 25.67], [-6.468, 8.031, 25.671], [-5.201, 5.906, 25.652], [-6.476, 3.78, 25.658], [-7.742, 1.648, 25.682], [-9.013, 8.029, 25.703], [-7.738, 5.898, 25.687], [-9.013, 3.782, 25.705], [-10.285, 1.647, 25.683], [-11.559, 8.031, 25.672], [-10.289, 5.898, 25.688], [-11.551, 3.78, 25.659], [-0.091, 1.659, 25.672], [-0.085, 5.905, 25.654]]}, "structure_relaxed_in_r2scan": {"lattice_angstrom": [[0.0, 8.496, 0.0], [-12.742, 0.0, 0.0], [-0.511, -0.371, 45.169]], "species": ["Cu", "Cu", "Cu", "Cu", "Cu", "Cu", "Cu", "Cu", "Cu", "Cu", "Cu", "Cu", "Cu", "Cu", "Cu", "Cu", "Cu", "Cu", "Cu", "Cu", "Cu", "Cu", "Cu", "Cu", "Cu", "Cu", "Cu", "Cu", "Cu", "Cu", "Cu", "Cu", "Cu", "Cu", "Cu", "Cu", "Cu", "Cu", "Cu", "Cu", "P", "P", "P", "P", "P", "P", "Cu", "In", "In", "In", "In", "In", "In", "As", "As", "As", "As", "As", "As", "In", "In", "In", "In", "In", "In", "P", "P", "P", "P", "P", "P", "In", "In", "In", "In", "In", "In", "As", "As", "As", "As", "As", "As", "In", "In", "In", "In", "In", "In", "P", "P", "P", "P", "P", "P", "In", "In", "In", "In", "In", "In", "As", "As", "As", "As", "As", "As", "In", "In", "In", "In", "In", "In", "P", "P", "P", "P", "P", "P", "In", "In", "In", "In", "In", "In", "As", "As", "As", "As", "As", "As", "In", "In", "In", "In", "In", "In", "P", "P", "P", "P", "P", "P", "In", "In", "In", "In", "In", "In", "As", "As", "As", "As", "As", "As", "In", "In", "In", "In", "In", "In", "Cu", "Cu", "Cu", "Cu", "Cu", "Cu", "Cu", "Cu", "Cu", "Cu", "Cu", "Cu", "Cu", "Cu", "Cu", "Cu", "Cu", "Cu", "Cu", "Cu", "Cu", "Cu", "Cu", "Cu", "Cu", "Cu", "Cu", "Cu", "Cu", "Cu", "Cu", "Cu", "Cu", "Cu", "Cu", "Cu", "Cu", "Cu", "Cu", "Cu", "Cu", "Cu", "Cu", "Cu", "Cu", "Cu", "Cu", "Cu", "Cu", "Cu", "Cu", "Cu", "Cu", "Cu", "Cu", "Cu", "Cu", "Cu", "Cu", "Cu", "Cu", "Cu", "Cu", "Cu", "Cu", "Cu", "Cu", "Cu", "Cu", "Cu", "Cu", "Cu", "Cu", "Cu", "Cu", "Cu", "Cu", "Cu", "Cu", "Cu", "Cu", "Cu", "Cu", "Cu", "Cu", "Cu", "Cu", "Cu", "Cu", "Cu", "Cu", "Cu", "Cu", "Cu", "Cu", "Cu", "Cu", "Cu", "Cu", "Cu"], "cartesian_positions_angstrom": [[-3.413, 6.902, -17.496], [-0.858, 6.901, -17.493], [-8.506, 6.887, -17.415], [-0.871, 2.657, -17.458], [-3.4, 2.658, -17.46], [-8.506, 2.642, -17.406], [-4.704, 4.762, -17.441], [-12.308, 4.762, -17.442], [-11.044, 2.638, -17.426], [-5.97, 2.637, -17.424], [-2.136, 4.767, -17.457], [-5.961, 6.89, -17.415], [-11.052, 6.891, -17.418], [-2.136, 0.53, -17.443], [-12.322, 0.522, -17.402], [-4.69, 0.523, -17.401], [-7.205, 0.506, -17.359], [-9.808, 0.506, -17.359], [-9.807, 4.758, -17.354], [-7.206, 4.756, -17.354], [-3.398, 5.411, -15.456], [-0.875, 5.41, -15.456], [-12.337, 3.31, -15.406], [-4.676, 3.31, -15.407], [-8.506, 1.116, -15.372], [-2.137, 7.543, -15.45], [-8.506, 5.358, -15.36], [-3.355, 1.171, -15.373], [-12.339, 7.56, -15.378], [-0.918, 1.172, -15.374], [-4.675, 7.561, -15.38], [-7.201, 7.51, -15.295], [-9.814, 7.508, -15.296], [-7.188, 3.27, -15.283], [-9.825, 3.268, -15.283], [-2.137, 3.292, -15.333], [-11.045, 1.17, -15.207], [-5.941, 5.425, -15.215], [-11.074, 5.424, -15.218], [-5.97, 1.171, -15.203], [-12.564, 1.945, -13.582], [-4.451, 1.944, -13.58], [-8.508, 6.711, -13.565], [-8.506, 2.463, -13.571], [-12.618, 6.194, -13.49], [-4.4, 6.192, -13.49], [-2.138, 6.04, -13.429], [-8.498, 4.558, -12.092], [-8.498, 0.32, -12.091], [-4.284, 8.376, -12.061], [-12.713, 8.377, -12.059], [-4.328, 4.03, -12.05], [-12.668, 4.032, -12.049], [-2.127, 4.165, -10.557], [-2.128, 8.436, -10.529], [-6.398, 0.033, -10.501], [-10.597, 0.034, -10.501], [-10.581, 4.273, -10.482], [-6.414, 4.273, -10.483], [-10.618, 6.401, -8.95], [-10.613, 2.141, -8.944], [-6.373, 6.401, -8.951], [-6.378, 2.141, -8.945], [-2.124, 6.31, -8.977], [-2.124, 2.073, -8.96], [-8.495, 6.372, -7.501], [-8.495, 2.124, -7.501], [-4.247, 6.372, -7.501], [-4.247, 2.124, -7.501], [0.0, 6.372, -7.501], [0.0, 2.124, -7.501], [-8.495, 8.496, -6.048], [-8.495, 4.248, -6.048], [-4.247, 8.496, -6.048], [-4.247, 4.248, -6.048], [0.0, 0.0, -6.048], [0.0, 4.248, -6.048], [-10.618, 8.496, -4.501], [-10.618, 4.248, -4.501], [-6.371, 8.496, -4.501], [-6.371, 4.248, -4.501], [-2.124, 8.496, -4.501], [-2.124, 4.248, -4.501], [-10.618, 6.372, -2.952], [-10.618, 2.124, -2.952], [-6.371, 6.372, -2.952], [-6.371, 2.124, -2.952], [-2.124, 6.372, -2.952], [-2.124, 2.124, -2.952], [-8.495, 6.372, -1.5], [-8.495, 2.124, -1.5], [-4.247, 6.372, -1.5], [-4.247, 2.124, -1.5], [0.0, 6.372, -1.5], [0.0, 2.124, -1.5], [-8.495, 8.496, -0.047], [-8.495, 4.248, -0.047], [-4.247, 8.496, -0.047], [-4.247, 4.248, -0.047], [0.0, 0.0, -0.047], [0.0, 4.248, -0.047], [-10.618, 8.496, 1.5], [-10.618, 4.248, 1.5], [-6.371, 8.496, 1.5], [-6.371, 4.248, 1.5], [-2.124, 8.496, 1.5], [-2.124, 4.248, 1.5], [-10.618, 6.372, 3.048], [-10.618, 2.124, 3.048], [-6.371, 6.372, 3.048], [-6.371, 2.124, 3.048], [-2.124, 6.372, 3.048], [-2.124, 2.124, 3.048], [-8.495, 6.372, 4.501], [-8.495, 2.124, 4.501], [-4.247, 6.372, 4.501], [-4.247, 2.124, 4.501], [0.0, 6.372, 4.501], [0.0, 2.124, 4.501], [-8.495, 8.496, 5.954], [-8.495, 4.248, 5.954], [-4.247, 8.496, 5.954], [-4.247, 4.248, 5.954], [0.0, 0.0, 5.954], [0.0, 4.248, 5.954], [-10.618, 8.496, 7.501], [-10.618, 4.248, 7.501], [-6.371, 8.496, 7.501], [-6.371, 4.248, 7.501], [-2.124, 8.496, 7.501], [-2.124, 4.248, 7.501], [-10.625, 6.372, 9.052], [-10.624, 2.124, 9.052], [-6.375, 6.372, 9.05], [-6.376, 2.124, 9.05], [-2.126, 6.372, 9.053], [-2.125, 2.124, 9.053], [-4.252, 2.139, 10.5], [-8.5, 6.381, 10.5], [-4.252, 6.387, 10.502], [-8.5, 2.133, 10.501], [-12.746, 6.353, 10.511], [-12.746, 2.105, 10.511], [-4.255, 4.264, 11.953], [-8.5, 4.259, 11.952], [-4.255, 0.018, 11.954], [-8.5, 0.009, 11.952], [-0.002, 8.475, 11.967], [-12.745, 4.227, 11.968], [-6.379, 4.358, 13.523], [-2.137, 4.212, 13.531], [-6.378, 0.109, 13.524], [-10.614, 8.425, 13.534], [-10.615, 4.178, 13.534], [-2.135, 8.459, 13.53], [-6.359, 2.257, 15.123], [-6.343, 6.503, 15.125], [-2.177, 6.329, 15.129], [-10.511, 2.038, 15.129], [-10.522, 6.286, 15.132], [-2.173, 2.08, 15.126], [-3.918, 5.411, 17.273], [-0.096, 3.242, 17.276], [-0.096, 7.49, 17.274], [-3.917, 1.162, 17.277], [-9.012, 5.399, 17.31], [-9.012, 1.15, 17.306], [-7.749, 7.495, 17.301], [-7.749, 3.247, 17.302], [-5.181, 3.256, 17.328], [-5.18, 7.504, 17.331], [-11.58, 1.137, 17.382], [-11.581, 5.385, 17.382], [-2.648, 7.52, 17.386], [-2.648, 3.271, 17.386], [-10.282, 3.268, 17.393], [-10.281, 7.516, 17.393], [-1.345, 5.386, 17.406], [-1.346, 1.137, 17.407], [-6.464, 1.122, 17.424], [-6.464, 5.371, 17.424], [-3.926, 3.917, 19.392], [-9.004, 3.907, 19.407], [-9.004, 8.155, 19.407], [-3.926, 8.165, 19.396], [-11.568, 3.902, 19.413], [-11.568, 8.15, 19.413], [-1.358, 3.905, 19.418], [-1.358, 8.152, 19.42], [-6.47, 8.147, 19.42], [-6.47, 3.898, 19.419], [-7.75, 6.027, 19.448], [-7.751, 1.779, 19.446], [-5.18, 1.782, 19.447], [-0.088, 6.034, 19.458], [-5.18, 6.029, 19.448], [-0.088, 1.786, 19.457], [-2.652, 6.027, 19.449], [-10.281, 1.772, 19.46], [-2.652, 1.78, 19.451], [-10.282, 6.02, 19.463], [-11.559, 6.695, 21.514], [-11.558, 2.446, 21.513], [-0.088, 0.317, 21.517], [-1.368, 6.696, 21.499], [-0.087, 4.564, 21.513], [-1.367, 2.447, 21.501], [-2.646, 0.32, 21.508], [-3.919, 6.702, 21.498], [-2.646, 4.567, 21.503], [-3.92, 2.453, 21.499], [-5.194, 0.319, 21.512], [-6.469, 6.693, 21.503], [-5.194, 4.566, 21.507], [-6.47, 2.444, 21.503], [-7.745, 0.312, 21.522], [-9.012, 6.69, 21.514], [-7.746, 4.56, 21.52], [-9.012, 2.442, 21.512], [-10.284, 0.312, 21.522], [-10.283, 4.559, 21.519], [-0.093, 7.354, 23.586], [-0.09, 3.105, 23.585], [-1.365, 0.99, 23.573], [-2.643, 7.357, 23.578], [-1.364, 5.235, 23.564], [-2.643, 3.108, 23.576], [-3.923, 0.992, 23.573], [-5.198, 7.354, 23.583], [-3.924, 5.237, 23.564], [-5.2, 3.105, 23.581], [-6.471, 0.988, 23.586], [-7.745, 7.35, 23.608], [-6.473, 5.234, 23.578], [-7.748, 3.101, 23.603], [-9.015, 0.98, 23.601], [-10.281, 7.35, 23.608], [-9.015, 5.23, 23.603], [-10.278, 3.101, 23.604], [-11.556, 0.987, 23.591], [-11.553, 5.234, 23.583], [-1.366, 8.016, 25.645], [-1.366, 3.766, 25.64], [-2.643, 1.64, 25.649], [-3.924, 8.017, 25.64], [-2.643, 5.886, 25.63], [-3.924, 3.767, 25.636], [-5.2, 1.637, 25.676], [-6.469, 8.01, 25.666], [-5.204, 5.883, 25.655], [-6.477, 3.759, 25.654], [-7.743, 1.628, 25.694], [-9.015, 8.009, 25.703], [-7.739, 5.878, 25.695], [-9.015, 3.763, 25.707], [-10.286, 1.628, 25.696], [-11.561, 8.01, 25.663], [-10.291, 5.878, 25.696], [-11.553, 3.759, 25.652], [-0.092, 1.637, 25.675], [-0.087, 5.882, 25.654]]}}], "notes_on_the_results": {"notes": ["in cells 1, 2 and 3 the two interfaces together are rich in the semiconductor's anions, as the search could choose among a face's endings and add atoms; a real contact with fewer to draw on could have another barrier", "at electron barriers under 0.10 eV the Fermi level is inside r²SCAN's own conduction band, whose electrons may hold the barrier up", "the search could add or remove atoms at the chemical potentials given, as if from a reservoir, and the interface energy includes what that gained; had the two crystals been their only source, with pure elements left over or the alloy's proportions shifted, the same cells would give 1.04 J/m², or less if those elements reacted in turn", "along (001) this ordered alloy is a stack of pure planes, and the search tried only three of each face's four endings, so which parent compound's layer meets the contact, and a surplus of up to a plane, may come from that limit or from only a slight preference"]}, "run_times": ["structure search with the learned potential PET-MAD, 8 runs (75 to 261 atoms): 433 to 1,361 s each on 16 vCPUs (AMD EPYC, Intel Xeon).", "r²SCAN relaxation in our DFT code, 2 runs (236 to 261 atoms): 380 to 475 s each on 60 vCPUs (AMD EPYC).", "r²SCAN single point in our DFT code (236 atoms): 2,058 s on 60 vCPUs (Intel Xeon).", "r²SCAN relaxation in our DFT code, 2 runs (114 to 155 atoms): 148 to 228 s each on 16 vCPUs (Intel Xeon).", "r²SCAN single point in our DFT code (114 atoms): 358 s on 16 vCPUs (AMD EPYC).", "r²SCAN single point in our DFT code, 2 runs (155 to 261 atoms): 168 to 503 s each on 60 vCPUs (AMD EPYC, Intel Xeon)."]}